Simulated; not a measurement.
{"formula": "Sr4AlIrO8", "space_group": "P2_1/c", "property": "band gap", "method": {"name": "HSE06, without phonons or spin–orbit coupling", "program": "dft", "known_error": "In our one test on a magnet of a 4d or 5d metal HSE06's gap was about 2 eV wider than the measured one, and in 44 magnetic insulators of 3d metals it missed by 0.7 eV on average."}, "notes": ["The least direct gap is taken within one spin.", "HSE06's band edges were sought on its k-mesh, at points where the ground state's bands lie at or near their edges, and where its own levels pointed to a narrower gap. So a place that symmetry doesn't fix is usually taken from those bands, and is only rough.", "HSE06 with spin–orbit coupling isn't set up here for magnets.", "Spin–orbit coupling, which is left out, may change this gap.", "An atomic sphere holds only a third to three quarters of a 4d or 5d ion's spin.", "Coordinates of k are in the reciprocal axes of the conventional cell.", "The remaining notes are on the crystal's structure and ground state.", "Without a U, r²SCAN can turn an insulating oxide or halide with moments into a metal.", "The magnetic orders were compared without spin–orbit coupling, which is strong on Ir, and can change which is lowest.", "r²SCAN can give a metal moments that are too large, or that the real one lacks, and can choose the wrong order."], "caution": "Some of these results are doubtful; see the notes after them.", "values": {"band_gap_eV": 0.72, "gap_type": "indirect", "valence_top_at": "near k = (0.07, 0.43, 0.07)", "conduction_bottom_at": "Γ", "least_direct_gap_eV": 0.98, "least_direct_gap_at": "Γ", "band_gap_with_spin_orbit_eV": null, "sizes_of_the_largest_moments_within_atomic_spheres_μB": {"Ir": 0.88, "O": 0.21}}, "structure": {"cell": {"a": 7.153, "b": 5.722, "c": 19.666, "beta": 97.64}, "sites": [["Sr", "4e", 0.0047, 0.2454, 0.3634], ["Sr", "4e", 0.2102, 0.224, 0.5482], ["Sr", "4e", 0.3795, 0.7251, 0.7873], ["Sr", "4e", 0.4741, 0.7504, 0.5989], ["Al", "4e", 0.2351, 0.7112, 0.4424], ["Ir", "4e", 0.1467, 0.2439, 0.7104], ["O", "4e", 0.0047, 0.0018, 0.7557], ["O", "4e", 0.0484, 0.7094, 0.8755], ["O", "4e", 0.1639, 0.7041, 0.0217], ["O", "4e", 0.254, 0.0938, 0.9426], ["O", "4e", 0.2853, 0.0257, 0.1652], ["O", "4e", 0.2922, -0.0007, 0.6766], ["O", "4e", 0.3308, 0.2323, 0.2912], ["O", "4e", 0.4408, 0.6647, 0.9197]], "relaxed_in": "r²SCAN", "starting_structure": "a guess, made by putting other elements into another crystal's structure, and relaxing or resizing it with learned potentials"}, "ground_state": {"method": "r²SCAN", "program": "dft", "energy_above_hull_meV_per_atom": 5, "band_gap_eV": 0.0, "band_gap_with_spin_orbit_eV": 0.0, "magnetic_order": "ferromagnetic", "kind_of_order_is_decided_in_this_method": false}, "notes_on_the_results": {"notes": ["Both edges belong to the minority spin.", "HSE06 can hold up moments and open a false gap in a compound of a 4d or 5d metal that is really a metal, as many ruthenates and molybdates are.", "The structure was relaxed as a metal's, since r²SCAN leaves it no gap.", "The remaining notes are on the crystal's structure and ground state.", "The magnetic order is undecided, since the lowest states are too close to rank with confidence.", "The ground state's Fermi level lies about 0.8 eV below a gap of about 1.7 eV, with 8 holes between them for every 56 atoms.", "Spin–orbit coupling takes the ground state's density of states at the Fermi level from 0.19 to 0.14 per eV per atom.", "By the formula's charges, its Ir has four 5d electrons, and in an octahedron spin–orbit coupling usually leaves such an ion with no moment (J = 0). So the real crystal may well have no moments on Ir, and no order of them. In our tests K₂OsBr₆ and Ba₂YIrO₆ kept their moments even with the coupling, though both are really non-magnetic (Warzanowski et al., doi:10.1103/PhysRevB.108.125120, 2023; and Hammerath et al., arXiv:1707.06027, 2017)."]}, "run_times": {"this_property": ["HSE06 single point with band energies, 3 runs (56 atoms, 12 k-points, spin-polarised): from 2.5 min (bands at 5 k-points) to 3.7 min (bands at 14 k-points) on 32 vCPUs (AMD EPYC), summing to 9.7 min.", "PBEsol+U single point, 6 runs (56 atoms, 6 k-points, spin-polarised): 29 to 67 s each on 4 vCPUs (AMD EPYC), summing to 5.0 min.", "PBEsol+U search for the lowest filling of the orbitals (56 atoms, 6 k-points, spin-polarised, light settings): 7.2 min on 16 vCPUs (AMD EPYC).", "Together these used 7.4 vCPU-hours."]}}